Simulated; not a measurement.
{"step": "CHOH* → CH* + OH*", "face": "C54-TiSi₂(111)", "about": "Part of a network of reactions for the thermal atomic layer deposition of TiSi2 on itself. The slab was cut from the crystal at rev-vdW-DF2's lattice (a = 4.805, b = 8.267, c = 8.541 Å), and is 6.9 Å thick, with its lowest 42% of atoms held and Si outermost. In rev-vdW-DF2 it had the lowest surface energy of 26 endings of 9 low-index faces that aren't polar, each in its smallest cell, at chemical potentials midway between those of the film's equilibria with its two neighbouring solids. In rev-vdW-DF2's tests of this slab with Cl, CO and an adatom, a finer k-mesh than the energies' moved an energy of adsorption by up to 0.01 eV (1.1%), a wider cell (where the site was the same) by 0.006 eV (0.5%), and more held layers by 0.04 eV (3.5%), where the percentages are of those energies' mean size. The film is taken to be this form of the crystal, though it may grow in another, or be amorphous.", "method": "Plane-wave PAW DFT in our DFT code. rev-vdW-DF2 made the structures and vibrations, from starts that learned potentials proposed, and r²SCAN+rVV10, optB88-vdW and RPBE are single points on those structures. optB88-vdW is close kin to rev-vdW-DF2, so their agreement shows little, and RPBE has no dispersion, so it binds large fragments too weakly. A star marks what is adsorbed. Each fragment is alone in its cell on a clean face, where a film that grows is crowded and rough. Energies are electronic, with no zero-point energy unless they say so. The slab is Ti24Si48, with its lowest 30 atoms held, in a cell of 1.36 nm² by 22.5 Å, with a dipole correction. Its k-mesh is 2×2 shifted for structures and 3×3 for energies, which are extrapolated from a Gaussian smearing of 0.2 eV. Each energy had a search for lower electronic states. rev-vdW-DF2's also tested for a magnet, and the other methods have spin only where it found one. Wavenumbers are with the slab held still, so by the reduced mass the stretch of a bond to one of its atoms is too low, by up to about half where that atom is much the lighter. Reactants and products are each at their lowest found, and apart, from runs that aren't among those timed here. Atoms count as bonded within 1.22 times the sum of their covalent radii plus 0.1 Å, and hollows of different stacking aren't told apart.", "search": "The learned potential PET-MAD began 18 scans and 40 guesses with the bonds half made, and refined the lowest, which it also tried at 24 other places. Another learned potential climbed from 32 copies of the lowest tops. DFT tried 4 of the lowest paths, and a lower one may exist. Moves between sites and conformers are taken to be faster than the step. One calculator jumped between all these structures, which is the likely cause of any warning on its trajectory's energy.", "known_errors": ["Against 15 barriers of small molecules on Ru, Rh, Ir and NiAl, derived from measurements (three are those of functionals that match molecular beams, one of them RPBE), the mean absolute error was 0.41 eV (46% of the mean size) in rev-vdW-DF2, 0.50 (55%) in r²SCAN+rVV10, 0.35 (39%) in optB88-vdW and 0.16 (18%) in RPBE. On average rev-vdW-DF2 put the 7 from the gas 0.56 eV (77%) too low, the 5 splittings on the surface 0.29 eV (31%) too low and the 3 recombinations 0.28 eV (22%) too high. In rev-vdW-DF2, 29 differences between them of over 0.2 eV (0.87 on average) were 58% off, and 86% had the right sign. So rev-vdW-DF2 missed our pass mark (0.2 eV and 25%, with differences under 50% off and 85% right in sign). RPBE met it. Trends between faces are barely tested. No measured case had a halogen, a precursor or a large ligand, or was on Mo or a silicide.", "A random 162 steps were searched again on PET-MAD alone, about three times as hard and from another seed. In rev-vdW-DF2 its top was over 0.1 eV lower (about 14% of a typical barrier) in 24, and that much higher in 11. Only 10 of the lower ones were converged saddles that lead to the products, and those were at most 0.5 eV lower.", "As a test of the program alone, VASP made r²SCAN+rVV10 single points on the same structures for 1099 steps of smaller fragments without spin. Its barriers differed from our DFT code's by a mean 0.004 eV (0.6% of their mean size), and by at most 0.03."], "outcome": "The top is a saddle that was converged on DFT's forces, with a negative curvature along its mode. DFT relaxations from its two sides gave the structures before and after it. Those could stop at 0.05 eV/Å, so either may be a shelf and no true minimum.", "top_above_the_reactants_eV": {"rev-vdW-DF2": 0.38, "r²SCAN+rVV10": 0.42, "optB88-vdW": 0.31, "RPBE": 0.36, "range": "0.11 eV, 30% of their mean size (0.11 eV without RPBE)"}, "reaction_energy_eV": {"rev-vdW-DF2": -1.58, "r²SCAN+rVV10": -1.7, "optB88-vdW": -1.58, "RPBE": -1.47, "range": "0.23 eV, 15% of their mean size (0.12 eV without RPBE)", "signs": "agree"}, "rates": {"about": "By transition-state theory, at kT/h over the highest in free energy of the top and the two sides, with no tunnelling, diffusion or count of equivalent paths. Where two fragments meet, a constant is per site, and is to be multiplied by both coverages. The adsorbate's atoms vibrate harmonically on a rigid slab, with imaginary modes and those under 50 cm⁻¹ raised to that, which understates the entropy of what is loosely bound.", "°C": [200, 300, 400], "forward": {"rev-vdW-DF2_zero_point_change_to_the_top_eV": -0.07, "rev-vdW-DF2_prefactor_over_the_top_at_300_°C_per_s": "6.2e+12", "log10_rate_constant_per_s": {"rev-vdW-DF2": [9.5, 10.1, 10.5], "r²SCAN+rVV10": [8.9, 9.7, 10.2], "optB88-vdW": [10.2, 10.7, 11.1], "RPBE": [9.6, 10.2, 10.7], "range": [1.3, 1.0, 0.9], "range_without_RPBE": [1.3, 1.0, 0.9]}}, "backward": {"rev-vdW-DF2_zero_point_change_to_the_top_eV": -0.01, "rev-vdW-DF2_prefactor_over_the_top_at_300_°C_per_s": "6.7e+12", "log10_rate_constant_per_s": {"rev-vdW-DF2": [-8.0, -4.4, -1.8], "r²SCAN+rVV10": [-9.8, -5.8, -3.0], "optB88-vdW": [-7.2, -3.7, -1.2], "RPBE": [-6.7, -3.2, -0.8], "range": [3.1, 2.6, 2.2], "range_without_RPBE": [2.6, 2.1, 1.8]}}}, "in_rev-vdW-DF2": {"apart": {"CHOH*": "C to 1 Si and 1 Ti; O to 1 Ti", "CH*": "C to 2 Si and 2 Ti", "OH*": "O to 1 Si and 1 Ti"}, "along_the_path": {"before": {"eV_against_the_top_on_the_structures_mesh": -0.18, "parting_C1–O3_Å": 1.52, "bonded": "C to 1 Si and 1 Ti; O to 1 Si"}, "top": {"eV_against_the_top_on_the_structures_mesh": 0.0, "parting_C1–O3_Å": 1.87, "bonded": "C to 1 Si and 1 Ti; O to 1 Si"}, "after": {"eV_against_the_top_on_the_structures_mesh": -1.06, "parting_C1–O3_Å": 2.72, "bonded": "C to 2 Si and 1 Ti; O to 1 Si"}}, "at_the_top": {"bonds_to_the_slab_Å": {"C1–Si(s)": [1.83], "C1–Ti(s)": [2.13], "O3–Si(s)": [1.81]}, "own_bonds_Å": {"C1–H2": 1.09, "O3–H4": 0.98}, "bader_charge_e": -1.58, "bader_charges_e": {"C1": -1.02, "H2": 0.08, "O3": -1.19, "H4": 0.55}, "work_function_eV": {"clean": 4.68, "with_it": 4.48}, "d_band_centre_of_the_bonded_atoms_when_clean_eV": 1.13, "largest_move_of_a_slab_atom_Å": 0.43, "wavenumbers_cm-1": "368i 133 216 420 444 546 611 695 864 968 3061 3531", "structure_Å": "C1 0.00 0.00 0.95; H2 -0.18 0.50 1.91; O3 1.61 -0.79 1.48; H4 1.49 -1.69 1.85; Ti(s) 0.32 0.84 -0.98; Si(s) -1.15 -1.17 0.13; Si(s) 2.14 -0.78 -0.26"}}, "run_times": ["a search for a fragment's poses with the learned potential PET-MAD (76 atoms): 245 s on 16 vCPUs (Intel Xeon).", "a search for a step's saddles with the learned potential PET-MAD (76 atoms): 827 s on 16 vCPUs (AMD EPYC).", "rev-vdW-DF2 search for a saddle and its ends in our DFT code, with the learned potential PET-MAD choosing the steps, 2 runs (76 atoms): 298 to 545 s each on 16 vCPUs (AMD EPYC).", "rev-vdW-DF2 relaxation of a slab in our DFT code (72 atoms): 25 s on 16 vCPUs (AMD EPYC).", "rev-vdW-DF2 single point on a slab in our DFT code, with a search for lower electronic states, 3 runs (72 to 76 atoms): 15 to 542 s each on 16 vCPUs (AMD EPYC, Intel Xeon).", "r²SCAN+rVV10 single point on a slab in our DFT code, with a search for lower electronic states, 2 runs (72 to 76 atoms): 68 to 110 s each on 16 vCPUs (AMD EPYC).", "optB88-vdW single point on a slab in our DFT code, with a search for lower electronic states, 2 runs (72 to 76 atoms): 23 to 46 s each on 16 vCPUs (AMD EPYC).", "RPBE single point on a slab in our DFT code, with a search for lower electronic states, 2 runs (72 to 76 atoms): 31 to 35 s each on 16 vCPUs (AMD EPYC).", "searches for saddles and their ends with a learned potential, and not DFT (76 atoms): 17 s on one shared H100.", "rev-vdW-DF2 force constants of an adsorbate by finite differences in our DFT code (76 atoms): 349 s on 16 vCPUs (Intel Xeon)."]}